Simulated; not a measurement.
{"formula": "SrF2", "space_group": "Fm-3m", "property": "the elastic constants, and the bulk, shear and Young's moduli", "method": {"name": "small strains, starting from the crystal as relaxed in optB86b-vdW", "program": "VASP 6.6.1", "run_in": "optB86b-vdW", "as_run": ["VASP strained the relaxed crystal, in optB86b-vdW."], "in_general": "The cell is strained slightly along each independent direction, its atoms are relaxed, and the elastic constants are read from the stresses, in the ground state's own method and magnetic order. The moduli are Hill's means for a dense polycrystal at 0 K. They say how a perfect crystal gives at first, and nothing of when it yields or breaks. Our DFT code, VASP or ABINIT gives the forces and stresses, and our own scripts fit the constants to them. Outside our DFT code they also relax the atoms, and they correct VASP's stress for its cutoff."}, "notes": ["VASP strained the relaxed crystal, in optB86b-vdW."], "values": {"bulk_modulus_in_GPa": 72, "shear_modulus_in_GPa": 34, "Young's_modulus_in_GPa": 88}, "structure": {"cell": {"a": 5.801}, "sites": [["Sr", "4a", 0, 0, 0], ["F", "8c", 0.25, 0.25, 0.25]], "relaxed_in": "optB86b-vdW", "starting_structure": "a measured one from the Crystallography Open Database"}, "notes_on_the_results": {"notes": ["Elastic constants in GPa (atoms relaxed under strains of about 1%): C₁₁ = 123, C₁₂ = 45.7, C₄₄ = 31.4.", "A polycrystal, by Hill's mean: bulk modulus 71.6 GPa, shear modulus 34.2 GPa, Young's modulus 88.4 GPa, Poisson's ratio 0.29."]}, "run_times": {"this_calculation": ["The learned potential PET-OMat, finite-difference Hessian to precondition DFT's relaxation, 2 runs (3 atoms): 9 s each on 4 vCPUs (AMD EPYC).", "VASP, optB86b-vdW relaxation in a fixed cell for the elastic constants, 2 runs (3 atoms, 7×7×7 k-mesh, 2 steps): 33 to 47 s each on 16 vCPUs (AMD EPYC).", "Together these used 23 vCPU-minutes."]}}